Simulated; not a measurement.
{"formula": "Ca2Sb2O7", "space_group": "Imma", "property": "electronic permittivity and Born charges", "method": {"name": "HSE06 perturbation theory, with the ions held, on the structure from r²SCAN", "program": "dft", "known_error": "In our tests of HSE06 on 19 crystals without moments, the electronic permittivity was typically 2% from the measured one, and at worst 35% too low."}, "notes": ["Those differ slightly, which adds to the error of any difference between the runs, and can by itself fail a check.", "The indices and the reflectance, at normal incidence, hold well below the gap and above the vibrations, and the polarisability is by Clausius and Mossotti's relation. A single permittivity is a mean over directions, and the single index and the reflectance follow from the mean electronic permittivity. The principal indices are listed lowest first, and the birefringence is their spread.", "Tensors have x along a and y in the plane of a and b, and a Born tensor is that of the atom at its site's listed position, with a row for each direction of the field. An element's sites are numbered in the structure's order.", "The structure's stability wasn't tested in HSE06.", "The values leave out spin–orbit coupling.", "The remaining notes are on the crystal's structure and ground state.", "The gap in r²SCAN is typically 20 to 30% too narrow, by our tests."], "caution": "Some of these results are doubtful; see the notes after them.", "values": {"electronic_permittivity": 3.5, "refractive_index": 1.87, "principal_refractive_indices": [1.861, 1.872, 1.879], "birefringence": 0.018, "reflectance_below_the_gap": 0.092, "electronic_polarisability_Å3_per_formula_unit": 15.2, "electronic_permittivity_tensor": [[3.53, 0, 0], [0, 3.5, 0], [0, 0, 3.46]], "born_charges_e": [{"site": "Ca1", "mean": 2.5, "tensor": [[2.59, 0, 0], [0, 2.17, -0.1], [0, 0.05, 2.75]]}, {"site": "Ca2", "mean": 2.49, "tensor": [[2.42, 0, -0.31], [0, 2.6, 0], [-0.49, 0, 2.46]]}, {"site": "Sb1", "mean": 4.8, "tensor": [[4.92, 0, 0], [0, 5.06, 0.13], [0, 0.6, 4.43]]}, {"site": "Sb2", "mean": 4.96, "tensor": [[5.2, 0, 0.44], [0, 5.0, 0], [0.19, 0, 4.68]]}, {"site": "O1", "mean": -2.16, "tensor": [[-3.23, 0, 0], [0, -1.65, 0], [0, 0, -1.6]]}, {"site": "O2", "mean": -2.06, "tensor": [[-1.75, 0, 0], [0, -1.99, 0.19], [0, 0.17, -2.45]]}, {"site": "O3", "mean": -2.12, "tensor": [[-2.1, -0.49, -0.29], [-0.53, -2.3, -0.59], [-0.29, -0.61, -1.96]]}]}, "structure": {"cell": {"a": 7.314, "b": 10.228, "c": 7.479}, "sites": [["Ca", "4a", 0, 0, 0], ["Ca", "4c", 0.25, 0.25, 0.25], ["Sb", "4b", 0, 0, 0.5], ["Sb", "4d", 0.25, 0.25, 0.75], ["O", "4e", 0, 0.25, 0.8472], ["O", "8h", 0, 0.0938, 0.2713], ["O", "16j", 0.2086, 0.1182, 0.5634]], "relaxed_in": "r²SCAN", "starting_structure": "a calculated one from the Materials Project"}, "ground_state": {"method": "r²SCAN", "program": "dft", "energy_above_hull_meV_per_atom": 0, "magnetic_order": "none"}, "notes_on_the_results": {"notes": ["The field's k-mesh was a little too coarse. So HSE06's response is corrected by two thirds of the change that r²SCAN shows from that mesh to a converged one, since HSE06's electronic permittivity changed by about that share in our tests. Uncorrected, the mean electronic permittivity is 3.46.", "The remaining notes are on the crystal's structure and ground state.", "Only estimates put some other structures of this formula higher, so one may still be lower. They rest partly on a stored DFT result in the DFT code's r²SCAN+rVV10, shifted by a fit to the scale of the DFT code's r²SCAN, and partly on structures that a learned potential relaxed, and DFT didn't."]}, "run_times": {"this_property": ["HSE06 single point (22 atoms, 2×2×2 k-mesh): 10 s on 16 vCPUs (AMD EPYC).", "HSE06 DFPT permittivity and Born charges with their ground state (22 atoms, 2×2×2 k-mesh): 4.8 min on 16 vCPUs (AMD EPYC).", "r²SCAN DFPT permittivity and Born charges with their ground state (22 atoms, 2×2×2 k-mesh): 4.0 min on 4 vCPUs (Intel Xeon).", "r²SCAN DFPT permittivity and Born charges with their ground state (22 atoms, 45 k-points, 45-point k-mesh for the density and further k-points of its own for the field's response): 19 s on 16 vCPUs (AMD EPYC).", "Together these used 1.7 vCPU-hours."]}}